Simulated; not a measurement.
{"series": "added O, on Si₀.₅Ge₀.₅(100)-(2×1), with one Cl on each dimer atom", "what_changes": "the coverage", "about": "These values are gathered from the members' own records, and the series may have further members that aren't given here. A pair of members is compared in the methods that have both. The methods disagree on it if two put it in opposite orders, each by more than any stated margin, and it's otherwise too close to tell if one is within that margin. Signs are counted likewise. A percentage is null where the mean size is within the margin. Agreement between methods doesn't show that they're right.", "quantities": [{"quantity": "the mean energy of 1/2 O₂(g) → O(surface), in eV", "methods_and_checks": ["r²SCAN+rVV10, on the lowest structures that a search on learned potentials and DFT's relaxations found. A mean or a change counts from the starting surface. RPBE, rev-vdW-DF2 and HSE06 are single points on the r²SCAN+rVV10 structures and lattice, and of those only rev-vdW-DF2 has dispersion. The cell keeps the untreated lattice, so a modified layer can be strained. Energies have no zero-point, thermal or spin–orbit terms, and none is a barrier. Against measurements, r²SCAN+rVV10 overbound atoms on metals by a mean 12% of their bonds (28% for halogens), where RPBE erred by 5%, and its shifts of levels were off by 38%. Both missed our marks. No binding energy was checked on a semiconductor."], "members": [{"member": "0.8 per nm², or 1/8 for each (1×1) cell of the unreconstructed face", "note": "Back bonds broken in the cell: 1. Added atoms that lie beneath a neighbour: 0.", "r²SCAN+rVV10": -3.71, "RPBE": -3.0, "rev-vdW-DF2": -3.51, "HSE06": -3.48}, {"member": "1.6 per nm², or 1/4 for each (1×1) cell of the unreconstructed face", "note": "Back bonds broken in the cell: 2. Added atoms that lie beneath a neighbour: 1.", "r²SCAN+rVV10": -3.74, "RPBE": -2.99, "rev-vdW-DF2": -3.51, "HSE06": -3.49}, {"member": "3.3 per nm², or 1/2 for each (1×1) cell of the unreconstructed face", "note": "Back bonds broken in the cell: 4. Added atoms that lie beneath a neighbour: 2.", "r²SCAN+rVV10": -3.85, "RPBE": -3.1, "rev-vdW-DF2": -3.63, "HSE06": -3.62}, {"member": "6.5 per nm², or 1 for each (1×1) cell of the unreconstructed face", "note": "Back bonds broken in the cell: 21. Added atoms that lie beneath a neighbour: 2. Atoms other than H, N, O, S and halogens that lie over 1.2 Å from the starting places that they best match: 5 Ge (up to 5.2 Å) and 7 Si (up to 5.0 Å; 5 lifted by over 1.5 Å, and at most 3.4). With so many moved, another matching of the atoms could give far fewer broken and new bonds. New bonds among the surface's own atoms: 1 Si–Si, 5 Ge–Si and 6 Ge–Ge.", "r²SCAN+rVV10": -4.12, "RPBE": -3.57, "rev-vdW-DF2": -3.99, "HSE06": -3.93}, {"member": "13.1 per nm², or 2 for each (1×1) cell of the unreconstructed face", "note": "Back bonds broken in the cell: 26. Added atoms that lie beneath a neighbour: 10. Atoms other than H, N, O, S and halogens that lie over 1.2 Å from the starting places that they best match: 5 Ge (up to 5.0 Å) and 7 Si (up to 5.6 Å; 5 lifted by over 1.5 Å, and at most 4.3). With so many moved, another matching of the atoms could give far fewer broken and new bonds. New bonds among the surface's own atoms: 3 Ge–Si and 6 Ge–Ge.", "r²SCAN+rVV10": -4.1, "RPBE": -3.46, "rev-vdW-DF2": -3.9, "HSE06": -3.9}, {"member": "19.6 per nm², or 3 for each (1×1) cell of the unreconstructed face", "note": "Back bonds broken in the cell: 33. Added atoms that lie beneath a neighbour: 14. Atoms other than H, N, O, S and halogens that lie over 1.2 Å from the starting places that they best match: 6 Ge (up to 7.6 Å; 2 lifted by over 1.5 Å, and at most 6.6) and 6 Si (up to 4.8 Å; 4 lifted by over 1.5 Å, and at most 4.3). With so many moved, another matching of the atoms could give far fewer broken and new bonds. New bonds among the surface's own atoms: 6 Ge–Ge.", "r²SCAN+rVV10": -3.92, "RPBE": -3.31, "rev-vdW-DF2": -3.76, "HSE06": -3.72}], "agreement": {"margin": 0.03, "all methods": {"on_each_member's_sign": {"agree": 6, "disagree": 0}, "on_each_pair's_order": {"agree": 13, "disagree": 0, "too_close_to_tell": 2}}, "RPBE against r²SCAN+rVV10": {"on_each_member's_sign": {"agree": 6, "disagree": 0}, "on_each_pair's_order": {"agree": 13, "disagree": 0, "too_close_to_tell": 2}, "mean_difference": 0.668, "mean_absolute_difference_as_percent_of_the_mean_size": 17.1, "mean_absolute_difference_in_changes_between_members_as_percent_of_their_mean_size": 46.6}, "rev-vdW-DF2 against r²SCAN+rVV10": {"on_each_member's_sign": {"agree": 6, "disagree": 0}, "on_each_pair's_order": {"agree": 13, "disagree": 0, "too_close_to_tell": 2}, "mean_difference": 0.19, "mean_absolute_difference_as_percent_of_the_mean_size": 4.9, "mean_absolute_difference_in_changes_between_members_as_percent_of_their_mean_size": 21.3}, "HSE06 against r²SCAN+rVV10": {"on_each_member's_sign": {"agree": 6, "disagree": 0}, "on_each_pair's_order": {"agree": 13, "disagree": 0, "too_close_to_tell": 2}, "mean_difference": 0.217, "mean_absolute_difference_as_percent_of_the_mean_size": 5.5, "mean_absolute_difference_in_changes_between_members_as_percent_of_their_mean_size": 13.1}}}, {"quantity": "the rise of the vacuum level over the slab's inside, in eV", "methods_and_checks": ["r²SCAN+rVV10, on the lowest structures that a search on learned potentials and DFT's relaxations found. A mean or a change counts from the starting surface. RPBE, rev-vdW-DF2 and HSE06 are single points on the r²SCAN+rVV10 structures and lattice, and of those only rev-vdW-DF2 has dispersion. The cell keeps the untreated lattice, so a modified layer can be strained. Energies have no zero-point, thermal or spin–orbit terms, and none is a barrier. Against measurements, r²SCAN+rVV10 overbound atoms on metals by a mean 12% of their bonds (28% for halogens), where RPBE erred by 5%, and its shifts of levels were off by 38%. Both missed our marks. No binding energy was checked on a semiconductor. A rebuilt layer's shift of levels depends on the structure that its search ended in, which all the methods share. In 76 such layers a second search moved it by a mean 22% (0.24 eV) in r²SCAN+rVV10, and by up to 2 eV, with a change of sign. It moved 78 plain overlayers' shifts by a mean 4%, and seven of those by 0.05 to 0.5 eV."], "members": [{"member": "0.8 per nm², or 1/8 for each (1×1) cell of the unreconstructed face", "r²SCAN+rVV10": 0.0, "RPBE": 0.0, "rev-vdW-DF2": 0.0, "HSE06": 0.01}, {"member": "1.6 per nm², or 1/4 for each (1×1) cell of the unreconstructed face", "r²SCAN+rVV10": 0.03, "RPBE": 0.03, "rev-vdW-DF2": 0.03, "HSE06": 0.04}, {"member": "3.3 per nm², or 1/2 for each (1×1) cell of the unreconstructed face", "r²SCAN+rVV10": 0.0, "RPBE": 0.0, "rev-vdW-DF2": 0.0, "HSE06": 0.01}, {"member": "6.5 per nm², or 1 for each (1×1) cell of the unreconstructed face", "r²SCAN+rVV10": -0.6, "RPBE": -0.59, "rev-vdW-DF2": -0.57, "HSE06": -0.63}, {"member": "13.1 per nm², or 2 for each (1×1) cell of the unreconstructed face", "r²SCAN+rVV10": -0.05, "RPBE": -0.08, "rev-vdW-DF2": -0.06, "HSE06": -0.05}, {"member": "19.6 per nm², or 3 for each (1×1) cell of the unreconstructed face", "r²SCAN+rVV10": -0.39, "RPBE": -0.45, "rev-vdW-DF2": -0.46, "HSE06": -0.43}], "agreement": {"margin": 0.03, "all methods": {"on_each_member's_sign": {"agree": 3, "disagree": 0, "too_close_to_tell": 3}, "on_each_pair's_order": {"agree": 12, "disagree": 0, "too_close_to_tell": 3}}, "RPBE against r²SCAN+rVV10": {"on_each_member's_sign": {"agree": 3, "disagree": 0, "too_close_to_tell": 3}, "on_each_pair's_order": {"agree": 12, "disagree": 0, "too_close_to_tell": 3}, "mean_difference": -0.0133, "mean_absolute_difference_as_percent_of_the_mean_size": 9.3, "mean_absolute_difference_in_changes_between_members_as_percent_of_their_mean_size": 10.1}, "rev-vdW-DF2 against r²SCAN+rVV10": {"on_each_member's_sign": {"agree": 3, "disagree": 0, "too_close_to_tell": 3}, "on_each_pair's_order": {"agree": 12, "disagree": 0, "too_close_to_tell": 3}, "mean_difference": -0.00833, "mean_absolute_difference_as_percent_of_the_mean_size": 10.3, "mean_absolute_difference_in_changes_between_members_as_percent_of_their_mean_size": 12.1}, "HSE06 against r²SCAN+rVV10": {"on_each_member's_sign": {"agree": 3, "disagree": 0, "too_close_to_tell": 3}, "on_each_pair's_order": {"agree": 12, "disagree": 0, "too_close_to_tell": 3}, "mean_difference": -0.00667, "mean_absolute_difference_as_percent_of_the_mean_size": 9.3, "mean_absolute_difference_in_changes_between_members_as_percent_of_their_mean_size": 8.7}}}, {"quantity": "the energy to take off SiCl(g), in eV", "methods_and_checks": ["r²SCAN+rVV10. Each value is one local removal from the lowest structure that a search found, with ligands from within 5 Å. What stays behind was only relaxed, so a value is an upper bound, and can jump by several eV between members with the atom that was within reach and how well its hole heals. All the methods share those structures, so their agreement doesn't make such a jump a trend in etching. None has been checked against a measurement. RPBE, rev-vdW-DF2 and HSE06 are single points on the r²SCAN+rVV10 structures and lattice, and of those only rev-vdW-DF2 has dispersion. The cell keeps the untreated lattice, so a modified layer can be strained. Energies have no zero-point, thermal or spin–orbit terms, and none is a barrier."], "members": [{"member": "0.8 per nm², or 1/8 for each (1×1) cell of the unreconstructed face", "note": "Bonds cut: 2 Si–Si and 1 Ge–Si. It had 1 of its 1 ligand already.", "r²SCAN+rVV10": 5.43, "RPBE": 4.15, "rev-vdW-DF2": 4.82, "HSE06": 5.16}, {"member": "1.6 per nm², or 1/4 for each (1×1) cell of the unreconstructed face", "note": "Bonds cut: 2 Si–Si, 1 Ge–Si, 1 Si–O and 1 Ge–Cl. It had none of its 1 ligand, and took 1 from other atoms.", "r²SCAN+rVV10": 5.33, "RPBE": 4.21, "rev-vdW-DF2": 4.81, "HSE06": 5.03}, {"member": "3.3 per nm², or 1/2 for each (1×1) cell of the unreconstructed face", "note": "Bonds cut: 1 Si–Si, 2 Ge–Si, 1 Si–Cl and 1 Ge–Cl. It had 1 of its 1 ligand, but by the net change it left 1 of those behind, and took 1 from other atoms.", "r²SCAN+rVV10": 4.56, "RPBE": 3.18, "rev-vdW-DF2": 4.0, "HSE06": 4.17}, {"member": "19.6 per nm², or 3 for each (1×1) cell of the unreconstructed face", "note": "Bonds cut: 4 Si–O and 1 Si–Cl. It had none of its 1 ligand, and took 1 from other atoms.", "r²SCAN+rVV10": 7.34, "RPBE": 6.37, "rev-vdW-DF2": 7.02, "HSE06": 7.02}], "agreement": {"margin": 0.03, "all methods": {"on_each_member's_sign": {"agree": 4, "disagree": 0}, "on_each_pair's_order": {"agree": 5, "disagree": 1}}, "RPBE against r²SCAN+rVV10": {"on_each_member's_sign": {"agree": 4, "disagree": 0}, "on_each_pair's_order": {"agree": 5, "disagree": 1}, "mean_difference": -1.19, "mean_absolute_difference_as_percent_of_the_mean_size": 21.0, "mean_absolute_difference_in_changes_between_members_as_percent_of_their_mean_size": 16.5}, "rev-vdW-DF2 against r²SCAN+rVV10": {"on_each_member's_sign": {"agree": 4, "disagree": 0}, "on_each_pair's_order": {"agree": 5, "disagree": 0, "too_close_to_tell": 1}, "mean_difference": -0.502, "mean_absolute_difference_as_percent_of_the_mean_size": 8.9, "mean_absolute_difference_in_changes_between_members_as_percent_of_their_mean_size": 10.8}, "HSE06 against r²SCAN+rVV10": {"on_each_member's_sign": {"agree": 4, "disagree": 0}, "on_each_pair's_order": {"agree": 6, "disagree": 0}, "mean_difference": -0.32, "mean_absolute_difference_as_percent_of_the_mean_size": 5.6, "mean_absolute_difference_in_changes_between_members_as_percent_of_their_mean_size": 4.5}}}, {"quantity": "the energy to take off SiO(g), in eV", "methods_and_checks": ["r²SCAN+rVV10. Each value is one local removal from the lowest structure that a search found, with ligands from within 5 Å. What stays behind was only relaxed, so a value is an upper bound, and can jump by several eV between members with the atom that was within reach and how well its hole heals. All the methods share those structures, so their agreement doesn't make such a jump a trend in etching. None has been checked against a measurement. RPBE, rev-vdW-DF2 and HSE06 are single points on the r²SCAN+rVV10 structures and lattice, and of those only rev-vdW-DF2 has dispersion. The cell keeps the untreated lattice, so a modified layer can be strained. Energies have no zero-point, thermal or spin–orbit terms, and none is a barrier."], "members": [{"member": "0.8 per nm², or 1/8 for each (1×1) cell of the unreconstructed face", "note": "Bonds cut: 2 Ge–Si, 1 Si–Cl and 1 Si–O. It had 1 of its 1 ligand already. With the rest in its lowest known form it would be 4.66 eV in r²SCAN+rVV10.", "r²SCAN+rVV10": 4.91, "RPBE": 3.59, "rev-vdW-DF2": 4.06, "HSE06": 4.77}, {"member": "1.6 per nm², or 1/4 for each (1×1) cell of the unreconstructed face", "note": "Bonds cut: 1 Si–Si, 2 Ge–Si, 1 Si–Cl, 1 Si–O and 1 Ge–O. It had none of its 1 ligand, and took 1 from other atoms.", "r²SCAN+rVV10": 4.83, "RPBE": 3.47, "rev-vdW-DF2": 3.85, "HSE06": 4.61}, {"member": "3.3 per nm², or 1/2 for each (1×1) cell of the unreconstructed face", "note": "Bonds cut: 1 Si–Si, 2 Ge–Si, 1 Si–Cl and 2 Si–O. It had none of its 1 ligand, and took 1 from other atoms.", "r²SCAN+rVV10": 4.43, "RPBE": 3.14, "rev-vdW-DF2": 3.72, "HSE06": 4.12}, {"member": "6.5 per nm², or 1 for each (1×1) cell of the unreconstructed face", "note": "Bonds cut: 1 Ge–Si, 2 Si–Cl and 1 Si–O. It had 1 of its 1 ligand already.", "r²SCAN+rVV10": 4.16, "RPBE": 2.79, "rev-vdW-DF2": 3.55, "HSE06": 3.77}, {"member": "13.1 per nm², or 2 for each (1×1) cell of the unreconstructed face", "note": "Bonds cut: 2 Si–Cl, 1 Si–O and 1 Ge–O. It had 1 of its 1 ligand already. With the rest in its lowest known form it would be 7.27 eV in r²SCAN+rVV10. Its own record lists a doubt.", "r²SCAN+rVV10": 8.43, "RPBE": 7.37, "rev-vdW-DF2": 7.69, "HSE06": 8.35}, {"member": "19.6 per nm², or 3 for each (1×1) cell of the unreconstructed face", "note": "Bonds cut: 4 Si–O. It had 1 of its 1 ligand already.", "r²SCAN+rVV10": 6.38, "RPBE": 5.36, "rev-vdW-DF2": 5.78, "HSE06": 6.21}], "agreement": {"margin": 0.03, "all methods": {"on_each_member's_sign": {"agree": 6, "disagree": 0}, "on_each_pair's_order": {"agree": 15, "disagree": 0}}, "RPBE against r²SCAN+rVV10": {"on_each_member's_sign": {"agree": 6, "disagree": 0}, "on_each_pair's_order": {"agree": 15, "disagree": 0}, "mean_difference": -1.24, "mean_absolute_difference_as_percent_of_the_mean_size": 22.4, "mean_absolute_difference_in_changes_between_members_as_percent_of_their_mean_size": 9.8}, "rev-vdW-DF2 against r²SCAN+rVV10": {"on_each_member's_sign": {"agree": 6, "disagree": 0}, "on_each_pair's_order": {"agree": 15, "disagree": 0}, "mean_difference": -0.748, "mean_absolute_difference_as_percent_of_the_mean_size": 13.5, "mean_absolute_difference_in_changes_between_members_as_percent_of_their_mean_size": 9.7}, "HSE06 against r²SCAN+rVV10": {"on_each_member's_sign": {"agree": 6, "disagree": 0}, "on_each_pair's_order": {"agree": 15, "disagree": 0}, "mean_difference": -0.218, "mean_absolute_difference_as_percent_of_the_mean_size": 4.0, "mean_absolute_difference_in_changes_between_members_as_percent_of_their_mean_size": 7.7}}}, {"quantity": "the energy to take off GeO(g), in eV", "methods_and_checks": ["r²SCAN+rVV10. Each value is one local removal from the lowest structure that a search found, with ligands from within 5 Å. What stays behind was only relaxed, so a value is an upper bound, and can jump by several eV between members with the atom that was within reach and how well its hole heals. All the methods share those structures, so their agreement doesn't make such a jump a trend in etching. None has been checked against a measurement. RPBE, rev-vdW-DF2 and HSE06 are single points on the r²SCAN+rVV10 structures and lattice, and of those only rev-vdW-DF2 has dispersion. The cell keeps the untreated lattice, so a modified layer can be strained. Energies have no zero-point, thermal or spin–orbit terms, and none is a barrier."], "members": [{"member": "0.8 per nm², or 1/8 for each (1×1) cell of the unreconstructed face", "note": "Bonds cut: 2 Ge–Si, 1 Ge–Ge, 1 Ge–Cl and 2 Si–O. It had none of its 1 ligand, and took 1 from other atoms. With the rest in its lowest known form it would be 5.26 eV in r²SCAN+rVV10.", "r²SCAN+rVV10": 5.56, "RPBE": 4.11, "rev-vdW-DF2": 4.6, "HSE06": 5.38}, {"member": "1.6 per nm², or 1/4 for each (1×1) cell of the unreconstructed face", "note": "Bonds cut: 2 Ge–Ge, 1 Ge–Cl and 1 Si–O. It had 1 of its 1 ligand already.", "r²SCAN+rVV10": 4.46, "RPBE": 2.84, "rev-vdW-DF2": 3.52, "HSE06": 4.23}, {"member": "3.3 per nm², or 1/2 for each (1×1) cell of the unreconstructed face", "note": "Bonds cut: 2 Ge–Si, 1 Ge–Ge, 1 Ge–Cl and 2 Si–O. It had none of its 1 ligand, and took 1 from other atoms.", "r²SCAN+rVV10": 4.86, "RPBE": 3.14, "rev-vdW-DF2": 3.85, "HSE06": 4.65}, {"member": "13.1 per nm², or 2 for each (1×1) cell of the unreconstructed face", "note": "Bonds cut: 2 Ge–Ge, 1 Ge–Cl and 1 Si–O. It had 1 of its 1 ligand already.", "r²SCAN+rVV10": 4.4, "RPBE": 3.32, "rev-vdW-DF2": 3.65, "HSE06": 4.27}, {"member": "19.6 per nm², or 3 for each (1×1) cell of the unreconstructed face", "note": "Bonds cut: 2 Ge–Cl and 1 Si–O. It had 1 of its 1 ligand already.", "r²SCAN+rVV10": 2.84, "RPBE": 1.86, "rev-vdW-DF2": 2.53, "HSE06": 2.57}], "agreement": {"margin": 0.03, "all methods": {"on_each_member's_sign": {"agree": 5, "disagree": 0}, "on_each_pair's_order": {"agree": 8, "disagree": 2}}, "RPBE against r²SCAN+rVV10": {"on_each_member's_sign": {"agree": 5, "disagree": 0}, "on_each_pair's_order": {"agree": 8, "disagree": 2}, "mean_difference": -1.37, "mean_absolute_difference_as_percent_of_the_mean_size": 31.0, "mean_absolute_difference_in_changes_between_members_as_percent_of_their_mean_size": 34.2}, "rev-vdW-DF2 against r²SCAN+rVV10": {"on_each_member's_sign": {"agree": 5, "disagree": 0}, "on_each_pair's_order": {"agree": 9, "disagree": 1}, "mean_difference": -0.794, "mean_absolute_difference_as_percent_of_the_mean_size": 17.9, "mean_absolute_difference_in_changes_between_members_as_percent_of_their_mean_size": 27.3}, "HSE06 against r²SCAN+rVV10": {"on_each_member's_sign": {"agree": 5, "disagree": 0}, "on_each_pair's_order": {"agree": 9, "disagree": 1}, "mean_difference": -0.204, "mean_absolute_difference_as_percent_of_the_mean_size": 4.6, "mean_absolute_difference_in_changes_between_members_as_percent_of_their_mean_size": 5.6}}}, {"quantity": "the energy to take off GeCl(g), in eV", "methods_and_checks": ["r²SCAN+rVV10. Each value is one local removal from the lowest structure that a search found, with ligands from within 5 Å. What stays behind was only relaxed, so a value is an upper bound, and can jump by several eV between members with the atom that was within reach and how well its hole heals. All the methods share those structures, so their agreement doesn't make such a jump a trend in etching. None has been checked against a measurement. RPBE, rev-vdW-DF2 and HSE06 are single points on the r²SCAN+rVV10 structures and lattice, and of those only rev-vdW-DF2 has dispersion. The cell keeps the untreated lattice, so a modified layer can be strained. Energies have no zero-point, thermal or spin–orbit terms, and none is a barrier."], "members": [{"member": "1.6 per nm², or 1/4 for each (1×1) cell of the unreconstructed face", "note": "Bonds cut: 2 Ge–Ge and 1 Ge–O. It had 1 of its 1 ligand already.", "r²SCAN+rVV10": 4.42, "RPBE": 3.05, "rev-vdW-DF2": 3.93, "HSE06": 3.95}, {"member": "19.6 per nm², or 3 for each (1×1) cell of the unreconstructed face", "note": "Bonds cut: 1 Ge–Ge, 1 Ge–O and 1 Ge–Cl. It had 1 of its 1 ligand already.", "r²SCAN+rVV10": 4.31, "RPBE": 2.98, "rev-vdW-DF2": 3.95, "HSE06": 3.81}], "agreement": {"margin": 0.03, "all methods": {"on_each_member's_sign": {"agree": 2, "disagree": 0}, "on_each_pair's_order": {"agree": 0, "disagree": 0, "too_close_to_tell": 1}}, "RPBE against r²SCAN+rVV10": {"on_each_member's_sign": {"agree": 2, "disagree": 0}, "on_each_pair's_order": {"agree": 1, "disagree": 0}, "mean_difference": -1.35, "mean_absolute_difference_as_percent_of_the_mean_size": 30.9, "mean_absolute_difference_in_changes_between_members_as_percent_of_their_mean_size": 36.4}, "rev-vdW-DF2 against r²SCAN+rVV10": {"on_each_member's_sign": {"agree": 2, "disagree": 0}, "on_each_pair's_order": {"agree": 0, "disagree": 0, "too_close_to_tell": 1}, "mean_difference": -0.425, "mean_absolute_difference_as_percent_of_the_mean_size": 9.7, "mean_absolute_difference_in_changes_between_members_as_percent_of_their_mean_size": 118.2}, "HSE06 against r²SCAN+rVV10": {"on_each_member's_sign": {"agree": 2, "disagree": 0}, "on_each_pair's_order": {"agree": 1, "disagree": 0}, "mean_difference": -0.485, "mean_absolute_difference_as_percent_of_the_mean_size": 11.1, "mean_absolute_difference_in_changes_between_members_as_percent_of_their_mean_size": 27.3}}}, {"quantity": "the energy to take off SiCl₂(g), in eV", "methods_and_checks": ["r²SCAN+rVV10. Each value is one local removal from the lowest structure that a search found, with ligands from within 5 Å. What stays behind was only relaxed, so a value is an upper bound, and can jump by several eV between members with the atom that was within reach and how well its hole heals. All the methods share those structures, so their agreement doesn't make such a jump a trend in etching. None has been checked against a measurement. RPBE, rev-vdW-DF2 and HSE06 are single points on the r²SCAN+rVV10 structures and lattice, and of those only rev-vdW-DF2 has dispersion. The cell keeps the untreated lattice, so a modified layer can be strained. Energies have no zero-point, thermal or spin–orbit terms, and none is a barrier."], "members": [{"member": "6.5 per nm², or 1 for each (1×1) cell of the unreconstructed face", "note": "Bonds cut: 1 Ge–Si and 1 Si–O. It had 2 of its 2 ligands already.", "r²SCAN+rVV10": 3.56, "RPBE": 2.08, "rev-vdW-DF2": 3.03, "HSE06": 3.0}, {"member": "13.1 per nm², or 2 for each (1×1) cell of the unreconstructed face", "note": "Bonds cut: 2 Si–O. It had 2 of its 2 ligands already.", "r²SCAN+rVV10": 8.11, "RPBE": 6.47, "rev-vdW-DF2": 7.3, "HSE06": 7.58}], "agreement": {"margin": 0.03, "all methods": {"on_each_member's_sign": {"agree": 2, "disagree": 0}, "on_each_pair's_order": {"agree": 1, "disagree": 0}}, "RPBE against r²SCAN+rVV10": {"on_each_member's_sign": {"agree": 2, "disagree": 0}, "on_each_pair's_order": {"agree": 1, "disagree": 0}, "mean_difference": -1.56, "mean_absolute_difference_as_percent_of_the_mean_size": 26.7, "mean_absolute_difference_in_changes_between_members_as_percent_of_their_mean_size": 3.5}, "rev-vdW-DF2 against r²SCAN+rVV10": {"on_each_member's_sign": {"agree": 2, "disagree": 0}, "on_each_pair's_order": {"agree": 1, "disagree": 0}, "mean_difference": -0.67, "mean_absolute_difference_as_percent_of_the_mean_size": 11.5, "mean_absolute_difference_in_changes_between_members_as_percent_of_their_mean_size": 6.2}, "HSE06 against r²SCAN+rVV10": {"on_each_member's_sign": {"agree": 2, "disagree": 0}, "on_each_pair's_order": {"agree": 1, "disagree": 0}, "mean_difference": -0.545, "mean_absolute_difference_as_percent_of_the_mean_size": 9.3, "mean_absolute_difference_in_changes_between_members_as_percent_of_their_mean_size": 0.7}}}]}